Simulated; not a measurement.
{"formula": "CoRu", "space_group": "Pmma", "property": "a calculation that gave no result", "of": {"calculation": "a search for hops corrected by DFT", "settings": {"ion": "Co", "by": "interstitial", "directions": 1}}, "method": {"name": "a search for hops corrected by DFT, for the crystal as relaxed in r²SCAN", "program": "UPET 0.3.1, and the DFT code"}, "notes": ["The remaining notes are on the crystal's structure and ground state.", "r²SCAN puts the magnetic metals Cr, Fe and Co too low in energy beside many of their compounds, so one that has been made can seem unstable, most of all where that element is among its competing phases.", "r²SCAN can give a metal moments that are too large, or that the real one lacks, and can choose the wrong order."], "structure": {"cell": {"a": 4.134, "b": 2.654, "c": 4.422}, "sites": [["Co", "2e", 0.25, 0, 0.1644], ["Ru", "2f", 0.25, 0.5, 0.6747]], "relaxed_in": "r²SCAN", "starting_structure": "an ordered model of a disordered alloy, made by putting other elements into a structure from the Materials Project or the Crystallography Open Database and relaxing it with the learned potential PET-OMat"}, "ground_state": {"method": "r²SCAN", "program": "dft", "energy_above_hull_meV_per_atom": 183, "magnetic_order": "antiferromagnetic"}, "notes_on_the_results": {"notes": ["No barrier is given for interstitial Co, since DFT didn't settle the saddle in 10 steps from the learned potential's structure. The search ran in the learned potential PET-OMat, in a supercell of 64 atoms that repeats every 9.8 Å, with the crystal's lattice held. The interstitial is neutral, since the crystal is a metal. As the potential relaxes it in this supercell, without DFT, the interstitial can rest in several forms. Form A is at (0.12, 0.50, 0.13), with 2 Co at 2.00 Å and 3 Ru at 2.14 to 2.49 Å. Form B, which is 0.28 eV higher, is at (0.08, 0.50, 0.38), with 2 Co at 2.09 to 2.12 Å and 2 Ru at 2.10 to 2.14 Å. Form C, which is 0.30 eV higher, is at (0.00, 0.29, 0.00), with 2 Co at 2.02 Å and 2 Ru at 2.17 Å. In r²SCAN, form A is the lowest, and form B is 0.24 eV higher and form C is 0.38 eV higher. Energies are counted from the interstitial's lowest form, and the potential's values, in the same supercell, are in brackets. Those, and the lengths of the hops, come from structures that the potential relaxed and DFT didn't. The interstitial's hop calculated in r²SCAN is one from form A to form A, in which 2 atoms move together, by 1.44 and 1.44 Å, with its saddle at 0.54 eV (0.11). DFT's steps broke off before they had settled the saddle at 0.54 eV, so that energy is only the last step's, and is no result. The potential's own energies, on structures that it relaxed and DFT didn't, give 0.11 eV in this supercell. Taken as they stand, DFT's give a path along b at 0.54 eV. That figure comes from a run that broke down, so it is no result. For such a defect a potential can be much farther from DFT than for a simple ion in a salt. In the supercell the potential has 0.11 eV for the saddle that limits its own easiest path, and on the same structures, with no atom moved, a second potential, MACE-MPA-0, has −0.03 eV."]}, "run_times": {"this_calculation": ["The learned potential PET-OMat, relaxations and nudged elastic bands for an interstitial's hops (65 atoms, at least 11 paths, minima and saddles relaxed again with 257 atoms): 10 min on 16 vCPUs (AMD EPYC).", "The learned potential PET-OMat, finite-difference Hessian to precondition DFT's steps, 4 runs (65 atoms): 45 to 55 s each on 4 vCPUs (AMD EPYC), summing to 3.4 min.", "r²SCAN single point, 25 runs (65 atoms, 72 k-points, spin-polarised): 5.2 to 11 min each on 16 vCPUs, summing to 3.0 h.", "Together these used 52 vCPU-hours."]}}